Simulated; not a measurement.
{"formula": "TaNbMo14", "space_group": "Cmmm", "property": "Bader charges", "method": {"name": "r²SCAN, with Bader's analysis of the density", "program": "our DFT code", "known_error": "In our tests on over 100 crystals, our DFT code's and VASP's mean charges of an element differed by 0.01 e in the median, and by about 0.3 e at most, in perchlorates, where our DFT code's match a calculation with all the electrons."}, "notes": ["Sites are numbered by element in the order of the structure's list, and are given only where an element's atoms differ by 0.05 e or more.", "A Bader charge is not an oxidation state: in a salt it's usually smaller, and in an alloy it also counts how the atoms share the space.", "Our own script averages the atoms' charges, and gives any maximum of the density on a bond between two like atoms of a non-metal or metalloid to those atoms.", "Electrons between the atoms, as in an electride, count as an atom's unless the density has a maximum there.", "The values leave out spin–orbit coupling."], "values": {"mean_charges_e": {"Ta": 0.6, "Nb": 0.69, "Mo": -0.09}, "charges_of_unlike_sites_e": {"Mo1": 0.01, "Mo2": 0.01, "Mo3": -0.28, "Mo4": -0.01, "Mo5": -0.04, "Mo6": -0.15}, "mean_basin_volumes_Å3": {"Ta": 15.1, "Nb": 14.2, "Mo": 16.1}}, "structure": {"cell": {"a": 6.332, "b": 8.959, "c": 8.965}, "sites": [["Ta", "2a", 0, 0, 0], ["Nb", "2b", 0.5, 0, 0], ["Mo", "2c", 0.5, 0, 0.5], ["Mo", "2d", 0, 0, 0.5], ["Mo", "4e", 0.25, 0.25, 0], ["Mo", "4f", 0.25, 0.25, 0.5], ["Mo", "8n", 0, 0.2494, 0.2517], ["Mo", "8o", 0.2502, 0, 0.2549]], "relaxed_in": "r²SCAN", "starting_structure": "a calculated one from the Alexandria database"}, "ground_state": {"method": "r²SCAN", "program": "our DFT code", "energy_above_hull_meV_per_atom": 1, "magnetic_order": "none"}, "run_times": {"this_property": ["Our DFT code, r²SCAN single point with Bader charges (16 atoms, 864 k-points): 1.9 min on 16 vCPUs (Intel Xeon)."]}}